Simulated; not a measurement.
{"formula": "MnCuAu4", "space_group": "C2/m", "property": "altermagnetism and spin splitting", "method": {"name": "r²SCAN", "program": "dft", "known_error": "Its classing of a given order agreed with a second analysis for all 137 antiferromagnets in our tests, so it is as sure as the calculated order and structure."}, "notes": ["The values leave out spin–orbit coupling.", "The remaining notes are on the crystal's structure and ground state.", "r²SCAN can give a metal moments that are too large, or that the real one lacks, and can choose the wrong order."], "values": {"is_altermagnet": false, "largest_spin_moment_within_a_sphere_μB": 4.21}, "structure": {"cell": {"a": 9.504, "b": 3.647, "c": 5.896, "beta": 107.75}, "sites": [["Mn", "2a", 0, 0, 0], ["Cu", "2c", 0, 0, 0.5], ["Au", "4i", 0.3391, 0, 0.1736], ["Au", "4i", 0.3462, 0, 0.6668]], "relaxed_in": "r²SCAN", "starting_structure": "a calculated one from the Alexandria database"}, "ground_state": {"method": "r²SCAN", "program": "dft", "energy_above_hull_meV_per_atom": 25, "magnetic_order": "antiferromagnetic"}, "notes_on_the_results": {"notes": ["In the calculated order, spins are parallel out to 5.09 Å, and opposed in all of the Mn–Mn pairs at 5.90 Å and in all at 6.60 Å. The real crystal's pattern can be another.", "It isn't an altermagnet, since a translation takes one spin's atoms to the other's, which makes the two spins' bands the same at every k-point. None of the orders that were searched is one."]}}